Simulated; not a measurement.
{"formula": "SbAsSe3", "space_group": "Pnma", "property": "refractive index and optical absorption", "method": {"name": "r²SCAN+rVV10 by independent particles, moved to HSE06's gap, without excitons, local fields, phonons or spin–orbit coupling", "program": "dft", "known_error": "In our tests on 54 crystals with direct gaps over 1.2 eV, it missed the refractive index measured below the gap by 3% on average, while Abbe numbers were about a quarter too high, and absorption near the edge was often only half the measured."}, "notes": ["Local fields would lower the index and the absorption most for light polarised perpendicular to its layers. In our tests on four layered semiconductors, that index less the one within the layers was 0.2 to 0.6 too high, so a large birefringence may be half the real one, and a small one many times too small or of the wrong sign. If p, d or f levels of Sb form a band edge, spin–orbit coupling mixes them, which can brighten a weak or forbidden transition, though not one that parity forbids, and can shrink the spread between polarisations.", "Coordinates of k are in the reciprocal axes of the conventional cell.", "The remaining notes are on the crystal's structure and ground state.", "Without spin–orbit coupling, a narrow gap in r²SCAN+rVV10 of a compound of Sb, Te, Hg or Tl can be too wide as well as too narrow."], "values": {"refractive_index_at_long_wavelengths": 4.29, "electronic_permittivity": 18.4, "refractive_index_at_589_nm": 5.7, "refractive_index_at_589_nm_by_polarisation": {"along a": 5.38, "along b": 6.68, "along c": 4.94}, "birefringence_at_long_wavelengths": 0.457, "birefringence_at_589_nm": 1.742, "abbe_number": null, "onset_of_direct_absorption_at_1_per_μm_eV": 1.14, "onset_above_band_gap_eV": 0.22, "onset_of_direct_absorption_at_10_per_μm_eV": 1.53, "direct_absorption_at_589_nm_per_μm": 40, "efficiency_of_an_ideal_solar_cell_0.5_μm_thick_by_direct_absorption_percent": 25.1}, "structure": {"cell": {"a": 9.62, "b": 3.873, "c": 13.865}, "sites": [["Sb", "4c", 0.0292, 0.25, 0.1361], ["As", "4c", 0.147, 0.25, 0.5549], ["Se", "4c", 0.1656, 0.25, 0.9725], ["Se", "4c", 0.2992, 0.25, 0.71], ["Se", "4c", 0.5021, 0.25, 0.1199]], "relaxed_in": "r²SCAN+rVV10", "starting_structure": "a calculated one from the Alexandria database"}, "ground_state": {"method": "r²SCAN+rVV10", "program": "dft", "energy_above_hull_meV_per_atom": 14, "magnetic_order": "none"}, "notes_on_the_results": {"notes": ["Every transition is moved up by 0.27 eV, which makes the least direct gap 0.98 eV, as in HSE06. The band gap in HSE06 is 0.92 eV, and without phonons nothing is absorbed between the two.", "The transition across r²SCAN+rVV10's least direct gap, at a point near k = (0.42, 0, 0), is weak: its Kane energy 2|p|²/m is 0.41 eV, as a mean over polarisations (0.00 along a, 0.00 along b and 1.2 along c). The first transition at that point whose mean Kane energy is 1 eV or more lies 0.92 eV higher.", "Some polarisation reaches 1 per μm at 1.09 eV, and at 1.37 eV all of them do, a spread of 0.29 eV. By axis, it is first reached at 1.09 eV along a, 1.37 eV along b and 1.13 eV along c.", "Up to 8 eV, the mean ε₂, smoothed, has a peak of 29 at 3.3 eV.", "Light of 589 nm lies above the direct gap, so the index there is the real part of a complex one, which we haven't tested and which can change fast with the wavelength. The mean index doesn't rise from 656 nm to 486, where it is 5.61 and 5.13, so it has no Abbe number.", "Sunlight (AM1.5G) offers 51.9 mA/cm² above the band gap of 0.92 eV, of which a film 500 nm thick on a mirror, with no reflection at its front, absorbs 43.0. With only the radiative loss of a perfect absorber with that gap, a film's efficiency would be 25.1%.", "The onsets share the error of HSE06's gap. In our tests on 27 semiconductors to which it gave under 1 eV, HSE06 missed the measured gap by 0.2 eV on average."]}, "run_times": {"this_property": ["HSE06 single point with band energies (20 atoms, 32 k-points, bands at 9 k-points): 8.3 min on 32 vCPUs (AMD EPYC).", "r²SCAN+rVV10 single point with independent-particle optics, 2 runs (20 atoms, 72 k-points): 26 s (1 k-point for the optics, 31 empty bands) and 9.4 min (94 empty bands) on 16 vCPUs.", "Together these used 7.1 vCPU-hours."]}}